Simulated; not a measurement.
{"pair": "Cr–Mo", "atomic_numbers": [24, 42], "series": ["Short-range repulsion between Cr and another atom", "Short-range repulsion between Mo and another atom"], "about": "The energy of two neutral atoms as they're pushed together, over that of the separate atoms in the same method. It sets how an ion scatters and slows in plasma etching, sputtering and implantation. Each value is that of the lowest electronic state found with the nuclei at rest. A real collision can be too fast to stay in that state, and can eject electrons, and in a solid the neighbours change the last few eV.", "method": "All-electron calculations in PySCF, spin-unrestricted, with scalar relativity (spin-free X2C), Gaussian nuclei, density fitting and no spin–orbit coupling. The basis is Dyall's uncontracted all-electron triple-zeta one, to which we added even-tempered diffuse functions, and d and f functions in its gaps. It has no counterpoise correction. Of the functionals, r²SCAN is the main one, and only ωB97M-V has a term for dispersion.", "search": "At each distance r²SCAN searched the spins and the numbers of filled σ, π, δ and φ orbitals, in the like double-zeta basis, with real orbitals and the symmetry C2v. It moved one electron at a time, tried the neighbouring distances' configurations and orbitals, and tried opposite spins on the two atoms. The other methods ranked up to twelve of its configurations within 2 eV of its lowest, in that basis. Its own lowest few and each of theirs were then run in the triple-zeta basis, where each method gives its lowest. They all start from r²SCAN's orbitals, so they can miss a state that it puts higher or lacks, as where Hartree–Fock would part the two spins further, or slide into another of the same symmetry. No solution's stability was tested, so one may be a saddle point, and too high. For each free atom, up to eight within 2 eV were run in every method. A d-block atom was also run from every high-spin filling of its s and d orbitals, and of their hybrids. Under about 100 eV, Hartree–Fock then made a like search of its own for the pair, and gives the lower of its two results. MP2 and CCSD(T) weren't run on that search's states.", "correlated_methods": "CCSD(T) is unrestricted MP2 in the triple-zeta basis, plus the difference between CCSD(T) and MP2 in the double-zeta one, without its highest empty orbitals. For the pair it's the lowest over the configurations that are lowest in r²SCAN, ωB97M-V or MP2. A run with an amplitude over 0.6 has broken down, and isn't counted, for the pair or for an atom. CCSD(T) also needs the same Hartree–Fock determinant in both bases. So under 100 eV it isn't given where a jump in the difference between their MP2 correlation energies suggests otherwise, as at about 0.2% of points. MP2 and CCSD(T) correlate the outer 28 of the 66 electrons, and are given only at distances where a gap still lies between those and the rest. In MP2 tests of four heavy pairs that freeze shallow shells, that raised the repulsion by up to 4% at 20 to 110 eV, and by up to 16% at a few eV.", "formulas": "ZBL, Kr–C and Molière aren't calculations of this pair. They're the general screened Coulomb formulas that simulators of sputtering and implantation use, with the last two on Firsov's screening length, as in SDTrimSP's manual (Mutzke et al., report IPP 2019-02).", "numerical_checks": "A sample of 89 pairs was searched again, about twice as widely. Atoms with open d shells are the hardest to search, and there is one such atom in 39 of those pairs, and two in 14. Of the sample's 1845 distances, the second search was over 0.05 eV lower at 5 (at worst by 0.08 eV, for Mg–La at 2.2 Å, or 4% of its energy of 2.11 eV), and the first at 4 (at worst by 0.12 eV, for Br–Zr at 2 Å, or 7.1% of its energy of -1.67 eV). At 24 test geometries of 12 pairs, a much finer grid, exact integrals on the same density, and dropping fewer nearly dependent functions each moved r²SCAN's repulsion by at most 0.004 eV, and at most 0.7%.", "lab_check": "This sort of pair hasn't been checked against measurements, which we have only for pairs of noble gases. Pairs of noble gases missed our check against 26 curves of 14 pairs, which were fitted to the scattering of fast beams between 1954 and 1974, and mostly come from one review (Leonas, Sov. Phys. Usp. 15, 266 (1973)). At the middles of those curves, from 0.4 to 78 eV, r²SCAN's closest approach is off by a mean 5.4% (the mark was 5%, the signed mean is +3.7% and the worst 13%), CCSD(T)'s by 5.4% and the ZBL formula's by 9.7%. In its changes between pairs, of a mean 0.61 Å, r²SCAN is off by 21% (the mark was a third), with the right sign in 219 of the 222 over 0.1 Å.", "doubts": ["Some of these results are doubtful; see the notes after them."], "free_atoms_in_r²SCAN": {"Cr": {"spin": 6, "highest_filled_level_eV": -3.82}, "Mo": {"spin": 6, "highest_filled_level_eV": -4.82}}, "energies_eV": [{"distance_Å": 0.25, "r²SCAN": 10321.4, "LDA": 10297.0, "PBE0": 10315.3, "ωB97M-V": 10319.5, "Hartree–Fock": 10331.1, "ZBL": 10459.9, "Kr–C": 10274.3, "Molière": 10291.7}, {"distance_Å": 0.3, "r²SCAN": 6820.8, "LDA": 6800.6, "PBE0": 6816.4, "ωB97M-V": 6819.8, "Hartree–Fock": 6832.6, "MP2": 6827.4, "CCSD(T)": 6828.1, "ZBL": 6775.9, "Kr–C": 6699.5, "Molière": 6952.6}, {"distance_Å": 0.35, "r²SCAN": 4544.7, "LDA": 4528.7, "PBE0": 4541.5, "ωB97M-V": 4543.8, "Hartree–Fock": 4553.2, "MP2": 4548.0, "CCSD(T)": 4548.7, "ZBL": 4582.1, "Kr–C": 4549.4, "Molière": 4915.2}, {"distance_Å": 0.4, "r²SCAN": 3161.8, "LDA": 3148.1, "PBE0": 3159.8, "ωB97M-V": 3161.2, "Hartree–Fock": 3171.0, "MP2": 3163.5, "CCSD(T)": 3165.1, "ZBL": 3204.4, "Kr–C": 3186.7, "Molière": 3587.6}, {"distance_Å": 0.45, "r²SCAN": 2270.5, "LDA": 2258.7, "PBE0": 2268.8, "ωB97M-V": 2269.8, "Hartree–Fock": 2279.4, "MP2": 2271.5, "CCSD(T)": 2273.0, "ZBL": 2302.2, "Kr–C": 2288.5, "Molière": 2679.5}, {"distance_Å": 0.5, "r²SCAN": 1663.1, "LDA": 1652.4, "PBE0": 1661.4, "ωB97M-V": 1662.4, "Hartree–Fock": 1670.8, "MP2": 1664.3, "CCSD(T)": 1665.2, "ZBL": 1690.9, "Kr–C": 1677.7, "Molière": 2035.6}, {"distance_Å": 0.6, "r²SCAN": 940.2, "LDA": 932.2, "PBE0": 939.1, "ωB97M-V": 939.8, "Hartree–Fock": 946.5, "MP2": 940.8, "CCSD(T)": 941.7, "ZBL": 960.7, "Kr–C": 947.8, "Molière": 1217.7}, {"distance_Å": 0.7, "r²SCAN": 525.7, "LDA": 518.8, "PBE0": 524.6, "ωB97M-V": 524.7, "Hartree–Fock": 532.5, "MP2": 523.7, "CCSD(T)": 525.7, "ZBL": 575.2, "Kr–C": 564.0, "Molière": 752.8}, {"distance_Å": 0.8, "r²SCAN": 290.6, "LDA": 284.9, "PBE0": 289.8, "ωB97M-V": 289.6, "Hartree–Fock": 296.9, "MP2": 287.9, "CCSD(T)": 290.1, "ZBL": 357.9, "Kr–C": 348.9, "Molière": 475.9}, {"distance_Å": 0.9, "r²SCAN": 164.4, "LDA": 159.5, "PBE0": 163.8, "ωB97M-V": 163.6, "Hartree–Fock": 171.2, "MP2": 161.2, "CCSD(T)": 163.7, "ZBL": 229.5, "Kr–C": 222.3, "Molière": 305.8}, {"distance_Å": 1.0, "r²SCAN": 94.46, "LDA": 89.96, "PBE0": 94.17, "ωB97M-V": 93.86, "Hartree–Fock": 102.1, "MP2": 90.56, "CCSD(T)": 93.78, "ZBL": 150.9, "Kr–C": 144.8, "Molière": 199.1}, {"distance_Å": 1.1, "r²SCAN": 54.03, "LDA": 49.69, "PBE0": 53.95, "ωB97M-V": 53.65, "Hartree–Fock": 62.61, "MP2": 49.07, "CCSD(T)": 53.26, "ZBL": 101.3, "Kr–C": 95.98, "Molière": 130.9}, {"distance_Å": 1.2, "r²SCAN": 29.91, "LDA": 25.64, "PBE0": 30.06, "ωB97M-V": 29.78, "Hartree–Fock": 39.41, "MP2": 24.31, "CCSD(T)": 29.15, "ZBL": 69.26, "Kr–C": 64.46, "Molière": 86.77}, {"distance_Å": 1.3, "r²SCAN": 15.52, "LDA": 11.29, "PBE0": 15.91, "ωB97M-V": 15.66, "Hartree–Fock": 25.6, "MP2": 8.252, "CCSD(T)": 14.66, "ZBL": 48.17, "Kr–C": 43.74, "Molière": 57.93}, {"distance_Å": 1.4, "r²SCAN": 7.217, "LDA": 3.018, "PBE0": 7.845, "ωB97M-V": 7.642, "Hartree–Fock": 17.11, "MP2": -2.063, "CCSD(T)": 6.25, "ZBL": 34.02, "Kr–C": 29.93, "Molière": 38.91}, {"distance_Å": 1.5, "r²SCAN": 2.726, "LDA": -1.449, "PBE0": 3.561, "ωB97M-V": 3.436, "Hartree–Fock": 11.89, "MP2": -8.7, "CCSD(T)": 1.682, "ZBL": 24.36, "Kr–C": 20.62, "Molière": 26.26}, {"distance_Å": 1.6, "r²SCAN": 0.513, "LDA": -3.586, "PBE0": 1.317, "ωB97M-V": 1.259, "Hartree–Fock": 8.537, "MP2": 0.495, "CCSD(T)": -0.14, "ZBL": 17.68, "Kr–C": 14.28, "Molière": 17.81}, {"distance_Å": 1.8, "r²SCAN": -1.052, "LDA": -4.337, "PBE0": -0.425, "ωB97M-V": -0.408, "Hartree–Fock": 4.614, "MP2": 0.504, "CCSD(T)": -1.503, "ZBL": 9.634, "Kr–C": 6.947, "Molière": 8.281}, {"distance_Å": 2.0, "r²SCAN": -1.307, "LDA": -3.728, "PBE0": -0.883, "ωB97M-V": -0.859, "Hartree–Fock": 2.549, "MP2": -0.089, "CCSD(T)": -1.514, "ZBL": 5.461, "Kr–C": 3.425, "Molière": 3.899}], "closest_approach": {"about": "The turning point of a head-on collision with that energy in the centre-of-mass frame, by interpolating each method's energies.", "values": [{"energy_eV": 1, "distance_Å": {"r²SCAN": 1.57, "LDA": 1.437, "PBE0": 1.622, "ωB97M-V": 1.619, "MP2": 1.366, "CCSD(T)": 1.529, "ZBL": 2.666, "Kr–C": 2.355, "Molière": 2.368}, "formulas'_errors_in_%_of_r²SCAN's_distance": {"ZBL": 69.8, "Kr–C": 50.0, "Molière": 50.8}, "of_the_methods_but_Hartree–Fock": {"spread_in_%_of_r²SCAN's_distance": 16.4, "against_ZBL": "all stop the atoms closer together"}}, {"energy_eV": 3, "distance_Å": {"r²SCAN": 1.491, "LDA": 1.4, "PBE0": 1.519, "ωB97M-V": 1.515, "Hartree–Fock": 1.944, "MP2": 1.345, "CCSD(T)": 1.461, "ZBL": 2.224, "Kr–C": 2.038, "Molière": 2.07}, "formulas'_errors_in_%_of_r²SCAN's_distance": {"ZBL": 49.1, "Kr–C": 36.6, "Molière": 38.8}, "of_the_methods_but_Hartree–Fock": {"spread_in_%_of_r²SCAN's_distance": 11.7, "against_ZBL": "all stop the atoms closer together"}}, {"energy_eV": 10, "distance_Å": {"r²SCAN": 1.359, "LDA": 1.312, "PBE0": 1.367, "ωB97M-V": 1.364, "Hartree–Fock": 1.551, "MP2": 1.287, "CCSD(T)": 1.348, "ZBL": 1.787, "Kr–C": 1.698, "Molière": 1.75}, "formulas'_errors_in_%_of_r²SCAN's_distance": {"ZBL": 31.5, "Kr–C": 24.9, "Molière": 28.8}, "of_the_methods_but_Hartree–Fock": {"spread_in_%_of_r²SCAN's_distance": 5.9, "against_ZBL": "all stop the atoms closer together"}}, {"energy_eV": 30, "distance_Å": {"r²SCAN": 1.2, "LDA": 1.178, "PBE0": 1.2, "ωB97M-V": 1.199, "Hartree–Fock": 1.262, "MP2": 1.173, "CCSD(T)": 1.195, "ZBL": 1.437, "Kr–C": 1.399, "Molière": 1.466}, "formulas'_errors_in_%_of_r²SCAN's_distance": {"ZBL": 19.8, "Kr–C": 16.7, "Molière": 22.2}, "of_the_methods_but_Hartree–Fock": {"spread_in_%_of_r²SCAN's_distance": 2.3, "against_ZBL": "all stop the atoms closer together"}}, {"energy_eV": 100, "distance_Å": {"r²SCAN": 0.99, "LDA": 0.982, "PBE0": 0.989, "ωB97M-V": 0.989, "Hartree–Fock": 1.004, "MP2": 0.983, "CCSD(T)": 0.988, "ZBL": 1.103, "Kr–C": 1.09, "Molière": 1.165}, "formulas'_errors_in_%_of_r²SCAN's_distance": {"ZBL": 11.5, "Kr–C": 10.1, "Molière": 17.7}, "of_the_methods_but_Hartree–Fock": {"spread_in_%_of_r²SCAN's_distance": 0.8, "against_ZBL": "all stop the atoms closer together"}}, {"energy_eV": 300, "distance_Å": {"r²SCAN": 0.794, "LDA": 0.791, "PBE0": 0.794, "ωB97M-V": 0.794, "Hartree–Fock": 0.798, "MP2": 0.793, "CCSD(T)": 0.794, "ZBL": 0.839, "Kr–C": 0.833, "Molière": 0.904}, "formulas'_errors_in_%_of_r²SCAN's_distance": {"ZBL": 5.6, "Kr–C": 4.8, "Molière": 13.8}, "of_the_methods_but_Hartree–Fock": {"spread_in_%_of_r²SCAN's_distance": 0.4, "against_ZBL": "all stop the atoms closer together"}}, {"energy_eV": 1000, "distance_Å": {"r²SCAN": 0.589, "LDA": 0.588, "PBE0": 0.589, "ωB97M-V": 0.589, "Hartree–Fock": 0.59, "MP2": 0.589, "CCSD(T)": 0.589, "ZBL": 0.593, "Kr–C": 0.59, "Molière": 0.64}, "formulas'_errors_in_%_of_r²SCAN's_distance": {"ZBL": 0.6, "Kr–C": 0.2, "Molière": 8.7}, "of_the_methods_but_Hartree–Fock": {"spread_in_%_of_r²SCAN's_distance": 0.3, "against_ZBL": "all stop the atoms closer together"}}, {"energy_eV": 3000, "distance_Å": {"r²SCAN": 0.4077, "LDA": 0.407, "PBE0": 0.4076, "ωB97M-V": 0.4076, "Hartree–Fock": 0.4081, "MP2": 0.4077, "CCSD(T)": 0.4078, "ZBL": 0.4097, "Kr–C": 0.4089, "Molière": 0.4302}, "formulas'_errors_in_%_of_r²SCAN's_distance": {"ZBL": 0.5, "Kr–C": 0.3, "Molière": 5.5}, "of_the_methods_but_Hartree–Fock": {"spread_in_%_of_r²SCAN's_distance": 0.2, "against_ZBL": "all stop the atoms closer together"}}]}, "momentum_transfer_cross_section": {"about": "The classical scattering integral of 1 − cos θ over the impact area, at that energy in the centre-of-mass frame, by our own quadrature. A calculated curve counts only where it's positive, so the pair's attraction is left out. The nuclear stopping is the energy that the moving atom loses to one at rest, integrated over the impact area, and so is that area times half its loss in a head-on collision. It's for the elements' mean masses, and leaves out electronic stopping.", "values": [{"energy_eV": 100, "area_Å²": {"r²SCAN": 3.5, "LDA": 3.44, "PBE0": 3.49, "ωB97M-V": 3.48, "MP2": 3.46, "CCSD(T)": 3.49, "ZBL": 4.49, "Kr–C": 4.36, "Molière": 4.91}, "formulas'_errors_in_%_of_r²SCAN's_area": {"ZBL": 28.3, "Kr–C": 24.6, "Molière": 40.4}, "nuclear_stopping": {"Cr on Mo": {"energy_in_the_laboratory_eV": 154, "eV_Å²": {"r²SCAN": 246.0, "ZBL": 316.0}}, "Mo on Cr": {"energy_in_the_laboratory_eV": 285, "eV_Å²": {"r²SCAN": 454.0, "ZBL": 582.0}}}}, {"energy_eV": 300, "area_Å²": {"r²SCAN": 2.31, "LDA": 2.3, "PBE0": 2.31, "ωB97M-V": 2.31, "MP2": 2.31, "CCSD(T)": 2.31, "ZBL": 2.67, "Kr–C": 2.63, "Molière": 3.07}, "formulas'_errors_in_%_of_r²SCAN's_area": {"ZBL": 15.4, "Kr–C": 13.6, "Molière": 32.6}, "nuclear_stopping": {"Cr on Mo": {"energy_in_the_laboratory_eV": 463, "eV_Å²": {"r²SCAN": 488.0, "ZBL": 563.0}}, "Mo on Cr": {"energy_in_the_laboratory_eV": 854, "eV_Å²": {"r²SCAN": 901.0, "ZBL": 1040.0}}}}, {"energy_eV": 1000, "area_Å²": {"r²SCAN": 1.34, "LDA": 1.33, "PBE0": 1.34, "ωB97M-V": 1.34, "MP2": 1.34, "CCSD(T)": 1.34, "ZBL": 1.39, "Kr–C": 1.38, "Molière": 1.63}, "formulas'_errors_in_%_of_r²SCAN's_area": {"ZBL": 3.6, "Kr–C": 2.6, "Molière": 21.8}, "nuclear_stopping": {"Cr on Mo": {"energy_in_the_laboratory_eV": 1542, "eV_Å²": {"r²SCAN": 942.0, "ZBL": 976.0}}, "Mo on Cr": {"energy_in_the_laboratory_eV": 2845, "eV_Å²": {"r²SCAN": 1740.0, "ZBL": 1800.0}}}}, {"energy_eV": 3000, "area_Å²": {"r²SCAN": 0.692, "LDA": 0.69, "PBE0": 0.692, "ωB97M-V": 0.692, "MP2": 0.693, "CCSD(T)": 0.693, "ZBL": 0.695, "Kr–C": 0.692, "Molière": 0.794}, "formulas'_errors_in_%_of_r²SCAN's_area": {"ZBL": 0.4, "Kr–C": -0.1, "Molière": 14.7}, "nuclear_stopping": {"Cr on Mo": {"energy_in_the_laboratory_eV": 4626, "eV_Å²": {"r²SCAN": 1460.0, "ZBL": 1470.0}}, "Mo on Cr": {"energy_in_the_laboratory_eV": 8536, "eV_Å²": {"r²SCAN": 2690.0, "ZBL": 2700.0}}}}]}, "electronic_states": {"about": "In r²SCAN. The screening is the energy as a share of the bare nuclei's repulsion. The spin is the excess of electrons with one spin over those with the other, or 2S. Where S² is well over S(S + 1), the determinant mixes several spin states, and its spin needn't be the true ground state's. Other methods' spins are given where their lowest configuration's differs. A dipole is positive if the second atom's end is. The next configuration's energy is over the lowest's, and is given only where one that was run lies within 1 eV. It has to differ in its numbers of σ, π, δ or φ electrons, or of doubly filled orbitals.", "values": [{"distance_Å": 0.25, "screening": 0.178, "electrons": "26 σ, 28 π, 12 δ", "spin": 0, "S²": 0.0, "highest_filled_level_eV": -6.24, "dipole_D": 4.8, "starts_tried": 6}, {"distance_Å": 0.3, "screening": 0.141, "electrons": "28 σ, 26 π, 12 δ", "spin": 2, "S²": 2.03, "highest_filled_level_eV": -5.52, "dipole_D": 2.52, "next_configuration_eV": 0.88, "starts_tried": 13}, {"distance_Å": 0.35, "screening": 0.11, "electrons": "27 σ, 27 π, 12 δ", "spin": 2, "S²": 2.01, "highest_filled_level_eV": -5.08, "dipole_D": 1.95, "next_configuration_eV": 0.07, "starts_tried": 19}, {"distance_Å": 0.4, "screening": 0.0871, "electrons": "27 σ, 28 π, 11 δ", "spin": 2, "S²": 2.0, "highest_filled_level_eV": -5.77, "dipole_D": 0.35, "spin_in_other_methods": {"LDA": 0, "MP2": 0}, "next_configuration_eV": 0.06, "starts_tried": 19}, {"distance_Å": 0.45, "screening": 0.0704, "electrons": "28 σ, 28 π, 10 δ", "spin": 2, "S²": 2.05, "highest_filled_level_eV": -4.57, "dipole_D": -1.3, "next_configuration_eV": 0.71, "starts_tried": 22}, {"distance_Å": 0.5, "screening": 0.0573, "electrons": "28 σ, 28 π, 10 δ", "spin": 0, "S²": 1.01, "highest_filled_level_eV": -3.19, "dipole_D": -2.92, "spin_in_other_methods": {"LDA": 2, "PBE0": 2, "ωB97M-V": 2, "Hartree–Fock": 2, "MP2": 2, "CCSD(T)": 2}, "next_configuration_eV": 0.77, "starts_tried": 19}, {"distance_Å": 0.6, "screening": 0.0389, "electrons": "29 σ, 28 π, 9 δ", "spin": 2, "S²": 2.0, "highest_filled_level_eV": -2.64, "dipole_D": 2.83, "next_configuration_eV": 0.05, "starts_tried": 25}, {"distance_Å": 0.7, "screening": 0.0254, "electrons": "30 σ, 28 π, 8 δ", "spin": 0, "S²": 0.0, "highest_filled_level_eV": -3.77, "dipole_D": -1.4, "starts_tried": 12}, {"distance_Å": 0.8, "screening": 0.016, "electrons": "30 σ, 28 π, 8 δ", "spin": 0, "S²": 0.0, "highest_filled_level_eV": -3.95, "dipole_D": -1.21, "starts_tried": 10}, {"distance_Å": 0.9, "screening": 0.0102, "electrons": "30 σ, 28 π, 8 δ", "spin": 0, "S²": 0.0, "highest_filled_level_eV": -3.86, "dipole_D": -1.13, "starts_tried": 8}, {"distance_Å": 1.0, "screening": 0.00651, "electrons": "30 σ, 28 π, 8 δ", "spin": 0, "S²": 0.0, "highest_filled_level_eV": -3.79, "dipole_D": -1.07, "starts_tried": 8}, {"distance_Å": 1.1, "screening": 0.00409, "electrons": "30 σ, 28 π, 8 δ", "spin": 0, "S²": 0.0, "highest_filled_level_eV": -3.76, "dipole_D": -0.9, "next_configuration_eV": 0.93, "starts_tried": 8}, {"distance_Å": 1.2, "screening": 0.00247, "electrons": "30 σ, 28 π, 8 δ", "spin": 0, "S²": 0.21, "highest_filled_level_eV": -3.81, "dipole_D": -0.46, "next_configuration_eV": 0.8, "starts_tried": 20}, {"distance_Å": 1.3, "screening": 0.00139, "electrons": "30 σ, 28 π, 8 δ", "spin": 0, "S²": 0.27, "highest_filled_level_eV": -3.91, "dipole_D": -0.22, "next_configuration_eV": 0.77, "starts_tried": 20}, {"distance_Å": 1.4, "screening": 0.000696, "electrons": "30 σ, 28 π, 8 δ", "spin": 0, "S²": 0.26, "highest_filled_level_eV": -4.04, "dipole_D": -0.1, "next_configuration_eV": 0.83, "starts_tried": 20}, {"distance_Å": 1.5, "screening": 0.000282, "electrons": "30 σ, 28 π, 8 δ", "spin": 0, "S²": 0.22, "highest_filled_level_eV": -4.19, "dipole_D": 0.01, "next_configuration_eV": 0.96, "starts_tried": 25}, {"distance_Å": 1.6, "screening": 5.65e-05, "electrons": "30 σ, 28 π, 8 δ", "spin": 0, "S²": 0.7, "highest_filled_level_eV": -4.35, "dipole_D": 0.04, "spin_in_other_methods": {"MP2": 2}, "starts_tried": 25}, {"distance_Å": 1.8, "screening": -0.00013, "electrons": "30 σ, 28 π, 8 δ", "spin": 0, "S²": 2.13, "highest_filled_level_eV": -4.62, "dipole_D": -0.03, "starts_tried": 31}, {"distance_Å": 2.0, "screening": -0.00018, "electrons": "30 σ, 28 π, 8 δ", "spin": 0, "S²": 3.25, "highest_filled_level_eV": -4.64, "dipole_D": -0.14, "starts_tried": 40}]}, "convergence_with_the_basis": [{"distance_Å": 0.4, "r²SCAN_eV": {"double_zeta": 3192.4, "triple_zeta": 3161.8, "quadruple_zeta": 3157.9}, "triple_over_quadruple_in_%": 0.1}, {"distance_Å": 0.8, "r²SCAN_eV": {"double_zeta": 294.9, "triple_zeta": 290.6, "quadruple_zeta": 289.6}, "triple_over_quadruple_in_%": 0.3}, {"distance_Å": 1.2, "r²SCAN_eV": {"double_zeta": 30.43, "triple_zeta": 29.91, "quadruple_zeta": 29.73}, "triple_over_quadruple_in_%": 0.6}, {"distance_Å": 1.5, "r²SCAN_eV": {"double_zeta": 2.811, "triple_zeta": 2.726, "quadruple_zeta": 2.681}, "triple_over_quadruple_in_%": 1.7}], "against_VASP": {"about": "How close VASP's PAW files can come. These are other runs than those above: r²SCAN without spin and with Fermi smearing of 0.3 eV, for the pair and its atoms, so that both codes treat spin and occupations alike. The values are free energies. VASP had its PBE-made files, a cubic box of 11 Å and the stated cutoff. Its error is against PySCF with all electrons, and includes those of its frozen cores, its overlapping spheres, its cutoff and its box, and that of PySCF's basis. The box's reached 3.5% in tests with Cs, at 3 eV. VASP's error is given as a percentage only where the all-electron repulsion is over 3 eV. A null is a run that didn't converge or finish, as VASP's may not where its spheres overlap far.", "values": [{"distance_Å": 0.9, "all_electrons_eV": 155.9, "VASP_eV": {"Cr and Mo at 400 eV": 51.04, "Cr_pv and Mo_pv at 400 eV": 157.6, "Cr_sv_GW and Mo_sv_GW at 900 eV": 196.8}, "error_in_%": {"Cr and Mo at 400 eV": -67.3, "Cr_pv and Mo_pv at 400 eV": 1.1, "Cr_sv_GW and Mo_sv_GW at 900 eV": 26.2}}, {"distance_Å": 1.0, "all_electrons_eV": 86.01, "VASP_eV": {"Cr and Mo at 400 eV": 24.4, "Cr_pv and Mo_pv at 400 eV": 84.04, "Cr_sv_GW and Mo_sv_GW at 900 eV": 104.3}, "error_in_%": {"Cr and Mo at 400 eV": -71.6, "Cr_pv and Mo_pv at 400 eV": -2.3, "Cr_sv_GW and Mo_sv_GW at 900 eV": 21.2}}, {"distance_Å": 1.1, "all_electrons_eV": 45.56, "VASP_eV": {"Cr and Mo at 400 eV": 8.263, "Cr_pv and Mo_pv at 400 eV": 39.14, "Cr_sv_GW and Mo_sv_GW at 900 eV": 52.53}, "error_in_%": {"Cr and Mo at 400 eV": -81.9, "Cr_pv and Mo_pv at 400 eV": -14.1, "Cr_sv_GW and Mo_sv_GW at 900 eV": 15.3}}, {"distance_Å": 1.2, "all_electrons_eV": 21.44, "VASP_eV": {"Cr and Mo at 400 eV": -1.12, "Cr_pv and Mo_pv at 400 eV": 14.96, "Cr_sv_GW and Mo_sv_GW at 900 eV": 24.02}, "error_in_%": {"Cr and Mo at 400 eV": -105.2, "Cr_pv and Mo_pv at 400 eV": -30.2, "Cr_sv_GW and Mo_sv_GW at 900 eV": 12.0}}, {"distance_Å": 1.3, "all_electrons_eV": 7.068, "VASP_eV": {"Cr and Mo at 400 eV": -6.494, "Cr_pv and Mo_pv at 400 eV": 2.832, "Cr_sv_GW and Mo_sv_GW at 900 eV": 7.983}, "error_in_%": {"Cr and Mo at 400 eV": -191.9, "Cr_pv and Mo_pv at 400 eV": -59.9, "Cr_sv_GW and Mo_sv_GW at 900 eV": 12.9}}, {"distance_Å": 1.4, "all_electrons_eV": -1.226, "VASP_eV": {"Cr and Mo at 400 eV": -9.335, "Cr_pv and Mo_pv at 400 eV": -3.064, "Cr_sv_GW and Mo_sv_GW at 900 eV": -0.943}}, {"distance_Å": 1.5, "all_electrons_eV": -5.713, "VASP_eV": {"Cr and Mo at 400 eV": -10.46, "Cr_pv and Mo_pv at 400 eV": -5.954, "Cr_sv_GW and Mo_sv_GW at 900 eV": -5.63}}, {"distance_Å": 1.6, "all_electrons_eV": -7.867, "VASP_eV": {"Cr and Mo at 400 eV": -10.59, "Cr_pv and Mo_pv at 400 eV": -7.38, "Cr_sv_GW and Mo_sv_GW at 900 eV": -7.827}}, {"distance_Å": 1.8, "all_electrons_eV": -8.655, "VASP_eV": {"Cr and Mo at 400 eV": -9.526, "Cr_pv and Mo_pv at 400 eV": -8.146, "Cr_sv_GW and Mo_sv_GW at 900 eV": -8.618}}, {"distance_Å": 2.0, "all_electrons_eV": -7.652, "VASP_eV": {"Cr and Mo at 400 eV": -7.934, "Cr_pv and Mo_pv at 400 eV": -7.457, "Cr_sv_GW and Mo_sv_GW at 900 eV": -7.617}}, {"distance_Å": 2.2, "all_electrons_eV": -6.268, "VASP_eV": {"Cr and Mo at 400 eV": -6.352, "Cr_pv and Mo_pv at 400 eV": -6.183, "Cr_sv_GW and Mo_sv_GW at 900 eV": -6.234}}]}, "notes_on_the_results": {"doubts": ["At 0.5, 1.2, 1.3, 1.4, 1.5, 1.6 Å a coupled-cluster amplitude is over 0.25, so one determinant describes the pair poorly, and MP2 and CCSD(T) are less sure there.", "At 1.2, 1.3, 1.4, 1.5, 1.8 Å MP2 is over 1.5 eV and over 10% from CCSD(T), so its second order isn't enough there."]}, "run_times": ["a free atom's levels in PySCF, in r²SCAN and then Hartree–Fock, to choose its frozen core, 2 runs (1 atoms): 7 to 10 s each on 16 vCPUs (AMD EPYC).", "all-electron runs of a free atom in PySCF: a search of its configurations in r²SCAN, and then LDA, PBE0, ωB97M-V, Hartree–Fock, MP2 and CCSD(T), 2 runs (1 atoms): 36 to 209 s each on 16 vCPUs (AMD EPYC).", "all-electron runs of the pair at each distance in PySCF: a search of its configurations in r²SCAN, and then LDA, PBE0, ωB97M-V, Hartree–Fock, MP2 and CCSD(T) (2 atoms): 8,337 s on 32 vCPUs (AMD EPYC).", "a search of the pair's configurations, in all-electron Hartree–Fock in PySCF (2 atoms): 1,580 s on 16 vCPUs (AMD EPYC).", "all-electron runs of a free atom in PySCF, from each high-spin filling of its s and d orbitals: r²SCAN, LDA, PBE0, ωB97M-V, Hartree–Fock, MP2 and CCSD(T), 2 runs (1 atoms): 90 to 227 s each on 16 vCPUs (AMD EPYC).", "all-electron r²SCAN single points without spin in PySCF, of the pair and its atoms (2 atoms): 250 s on 16 vCPUs (AMD EPYC)."]}